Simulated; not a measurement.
{"formula": "Sr3Ga3SbSi2O14", "space_group": "P321", "property": "thermal expansion", "method": {"name": "the quasi-harmonic approximation to first order (Grüneisen's relation), by finite displacements in r²SCAN", "program": "The DFT code for the forces and stresses, with our own scripts for the phonons and their sums", "known_error": "In our test of r²SCAN on 31 insulators without moments, mostly simple and all bonded in three dimensions, the mean coefficient near 300 K was typically 9% from the measured one, and nine in ten were within 20%, while the seven whose axes were compared, all uniaxial, were typically 1 × 10⁻⁶/K off along an axis and 4 at worst, which a crystal that expands more may exceed."}, "notes": ["The phonons are frozen waves at one special wavevector, in a supercell of 92 atoms, with the crystal pulled and pushed by up to 0.8%.", "The modes and the stiffness are kept as at 0 K, so above 300 K a real crystal's coefficient usually rises further than these do.", "The full quasi-harmonic approximation, which lets the crystal soften as it swells and here, as a simplification, takes each frequency as a straight line in the strain, tends to overshoot in insulators.", "The listed modes are at the volume of 0 K, and their Grüneisen parameters are for pressure from all sides. A single mode's is less sure than a group's, above all at a low frequency.", "Left out are defects, melting and other changes of phase, and any anharmonicity beyond the modes' shift with strain.", "A mean coefficient is over the directions, and at one temperature unless a range is named. The bulk moduli are Reuss's bound. Those at 0 and 300 K are the static lattice's at those temperatures' volumes, so they have only the softening that comes from swelling. The modes are grouped by frequency, and their Grüneisen parameters are weighted by heat capacity. Those, the thermal pressures and any compliances are at the volume of 0 K with zero-point motion, and the mean coefficient is the thermal pressure over three times the modulus there.", "Wavevectors q are in the reciprocal axes of the conventional cell.", "The values leave out spin–orbit coupling.", "The remaining notes are on the crystal's structure and ground state.", "The gap in r²SCAN is typically 20 to 30% too narrow, by our tests."], "structure": {"cell": {"a": 8.286, "c": 5.091}, "sites": [["Sr", "3e", 0.4324, 0, 0], ["Ga", "3f", 0.7493, 0, 0.5], ["Sb", "1a", 0, 0, 0], ["Si", "2d", "1/3", "2/3", 0.4674], ["O", "2d", "1/3", "2/3", 0.7812], ["O", "6g", 0.094, 0.2223, 0.7711], ["O", "6g", 0.1681, 0.6952, 0.3348]], "relaxed_in": "r²SCAN", "starting_structure": "a calculated one from the Materials Cloud three-dimensional crystals database, as copied in the data set Massive Atomic Diversity"}, "values": {"mean_linear_expansion_at_300_K_1e-6_per_K": 6.2, "expansion_by_axis_at_300_K_1e-6_per_K": {"a": 6.1, "b": 6.1, "c": 6.5}, "thermal_pressure_by_axis_at_300_K_MPa_per_K": {"a": 1.9, "b": 1.9, "c": 2.3}, "compliances_at_0_K_per_TPa": {"S11 + S12": 5.72, "S13": -2.16, "S33": 6.49}, "mean_linear_expansion_by_temperature_1e-6_per_K": {"100 K": 3.1, "200 K": 5.1, "300 K": 6.2, "400 K": 6.9, "500 K": 7.3, "700 K": 7.8, "1000 K": 8.0, "1300 K": 8.1}, "mean_linear_expansion_from_300_to_1000_K_1e-6_per_K": 7.5, "fully_quasi_harmonic_expansion_at_300_K_1e-6_per_K": 6.4, "mean_gruneisen_parameter_at_300_K": 0.89, "mean_frequency_by_third_of_the_modes_cm-1": {"lowest": 132, "middle": 338, "highest": 728}, "gruneisen_parameter_by_third_of_the_modes": {"lowest": 1.0, "middle": 0.8, "highest": 0.9}, "part_of_mean_expansion_by_third_of_the_modes_1e-6_per_K": {"lowest": 3.2, "middle": 1.9, "highest": 1.1}, "thermal_pressure_at_300_K_MPa_per_K": 2.0, "zero_point_swelling_percent_of_volume": 0.65, "volume_at_300_K_Å3_per_atom": 13.29, "density_at_300_K_g_per_cm3": 4.75, "static_bulk_modulus_GPa": 110, "bulk_modulus_at_0_K_GPa": 108, "bulk_modulus_at_300_K_GPa": 106, "heat_capacity_at_constant_pressure_at_300_K_J_per_K_mol_atoms": 18.2, "specific_heat_at_300_K_J_per_g_K": 0.479, "calculated_wavevectors": [{"at": "q = (0, 0, 1/4)", "modes_as_cm-1_and_gruneisen_parameter": [[53, 1.4], [53, 0.6], [79, 1.4], [93, 2.1], [104, 1.1], [105, 1.6], [105, 0.7], [114, 0.8], [116, 0.7], [122, 0.8], [128, 0.4], [128, 1.4], [128, 1.2], [135, 1.3], [138, 0.3], [156, -0.3], [162, 1.1], [172, 0.98], [176, 0.34], [178, 1.31], [186, 1.88], [193, 1.26], [206, 1.1], [219, 0.85], [220, 1.16], [222, 1.16], [230, 0.4], [239, 0.73], [245, 1.11], [248, 0.15], [284, 0.82], [285, 0.88], [295, 0.87], [299, 0.48], [313, 0.74], [327, 0.9], [337, 0.44], [338, 0.37], [364, 0.47], [443, 0.58], [444, 0.73], [454, 0.61], [456, 0.7], [491, 1.05], [510, 1.0], [517, 1.06], [533, 1.3], [535, 0.85], [543, 0.8], [544, 0.92], [547, 1.28], [572, 0.83], [578, 0.83], [591, 0.67], [620, 0.72], [661, 1.06], [662, 0.85], [716, 0.98], [723, 0.8], [728, 1.1], [773, 0.81], [874, 0.71], [876, 0.71], [891, 0.59], [895, 0.54], [925, 0.59], [926, 0.59], [1002, 0.43], [1031, 0.44]]}]}, "ground_state": {"method": "r²SCAN", "program": "dft", "energy_above_hull_meV_per_atom": 0, "magnetic_order": "none"}, "notes_on_the_results": {"notes": ["As a check, a set that samples the zone more coarsely (one special wavevector, in a supercell of 46 atoms) gives a mean coefficient of 6.2 × 10⁻⁶/K and a mean Grüneisen parameter of 0.88, both at 300 K. Along an axis the two sets' coefficients differ by up to 1.0 × 10⁻⁶/K. Both sets were chosen by the learned potentials PET-OMAD and PET-MAD, which give 7.3 and 6.4 × 10⁻⁶/K for the mean coefficient at 300 K, on structures that the potentials relaxed and DFT didn't.", "In the coarser set of wavevectors, the Grüneisen parameters of the groups of modes differ by up to 0.08, and their mean frequencies by up to 3%.", "Modes with a negative Grüneisen parameter cancel under 1% of what the rest adds to the mean coefficient. In the coarser set that share is 0%.", "In DFT the crystal has no imaginary mode at the wavevectors that were calculated for these numbers, near the volume that zero-point motion gives it. It is stable throughout the zone in the learned potentials PET-OMAD, PET-MAD and PET-OMat, on structures that the potentials relaxed and DFT didn't.", "A separate calculation of its harmonic spectrum, by frozen waves, found no imaginary mode at its own wavevectors."]}, "run_times": {"this_property": ["The learned potential PET-OMAD, relaxation, and quasi-harmonic phonons in supercells (23-atom unit cell): 3.8 min on 4 vCPUs (AMD EPYC).", "The learned potential PET-MAD, relaxation, and quasi-harmonic phonons in supercells (23-atom unit cell): 5.4 min on 4 vCPUs (AMD EPYC).", "The learned potential PET-OMat, relaxation, and quasi-harmonic phonons in supercells (23-atom unit cell): 3.9 min on 4 vCPUs (AMD EPYC).", "r²SCAN single point, 30 runs (23 atoms, 72 k-points): 17 to 27 s each on 4 vCPUs (AMD EPYC), summing to 10 min.", "r²SCAN single point, 96 runs: from 15 s to 57 s (both of those: 46 atoms, 3×3×3 k-mesh) on 16 vCPUs, summing to 49 min.", "Together these used 15 vCPU-hours."]}}